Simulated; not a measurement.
{"formula": "Rb2OsBr5Cl", "space_group": "I4mm", "property": "band gap", "method": {"name": "HSE06, without phonons or spin–orbit coupling", "program": "dft", "known_error": "In our one test on a magnet of a 4d or 5d metal HSE06's gap was about 2 eV wider than the measured one, and in 44 magnetic insulators of 3d metals it missed by 0.7 eV on average."}, "notes": ["Whether the gap is direct is judged in the zone of the magnetic cell, which is twice as large as the crystal's primitive cell and folds its bands.", "HSE06 with spin–orbit coupling isn't set up here for magnets.", "Spin–orbit coupling, which is left out, may change this gap.", "The remaining notes are on the crystal's structure and ground state.", "The magnetic orders were compared without spin–orbit coupling, which is strong on Os, and can change which is lowest.", "r²SCAN+rVV10 can choose the wrong magnetic order, or give one to a crystal that really has none."], "caution": "The crystal's structure or ground state is in some doubt; see the notes after the results.", "values": {"band_gap_eV": 1.43, "gap_type": "indirect", "least_direct_gap_eV": 1.5, "band_gap_with_spin_orbit_eV": null}, "structure": {"cell": {"a": 7.46, "c": 9.812}, "sites": [["Rb", "4b", 0, 0.5, 0], ["Os", "2a", 0, 0, 0.2508], ["Br", "2a", 0, 0, 0.0008], ["Br", "8c", 0.238, 0.238, 0.25], ["Cl", "2a", 0, 0, 0.4866]], "relaxed_in": "r²SCAN+rVV10", "starting_structure": "a calculated one from the Alexandria database"}, "ground_state": {"method": "r²SCAN+rVV10", "program": "dft", "energy_above_hull_meV_per_atom": 0, "band_gap_eV": 0.33, "band_gap_with_spin_orbit_eV": 0.0, "magnetic_order": "antiferromagnetic"}, "notes_on_the_results": {"notes": ["The remaining notes are on the crystal's structure and ground state.", "By the formula's charges, its Os has four 5d electrons, and in an octahedron spin–orbit coupling usually leaves such an ion with no moment (J = 0). So the real crystal may well have no moments on Os, and no order of them. In our tests K₂OsBr₆ and Ba₂YIrO₆ kept their moments even with the coupling, though both are really non-magnetic (Warzanowski et al., doi:10.1103/PhysRevB.108.125120, 2023; and Hammerath et al., arXiv:1707.06027, 2017)."]}, "run_times": {"this_property": ["HSE06 single point with band energies (18 atoms, 3×3×3 k-mesh, bands at 5 k-points, spin-polarised): 2.1 min on 16 vCPUs (Intel Xeon)."]}}